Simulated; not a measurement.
{"formula": "Pd3Cu13", "space_group": "Amm2", "property": "plasma frequency and Fermi velocity", "method": {"name": "r²SCAN", "program": "The DFT code and BoltzTraP2 26.3.1", "known_error": "In our tests on 28 metals, its plasma frequencies missed the measured ones by 13% in the median and were mostly too high, most of all in the magnets Fe and FeSn, at 1.7 and 2.6 times the measured."}, "notes": ["BoltzTraP2 interpolated the bands from 3268 irreducible k-points. The sums over the Fermi surface are at 300 K, without spin–orbit coupling. The plasma frequency is Drude's, unscreened. All electrons are taken to have one mean free path λ, which isn't calculated. Correlations that make electrons heavier are left out."], "structure": {"cell": {"a": 7.295, "b": 7.218, "c": 7.394}, "sites": [["Pd", "2a", 0, 0, 0], ["Pd", "4c", 0.257, 0, 0.2648], ["Cu", "2a", 0, 0, 0.5149], ["Cu", "2b", 0.5, 0, 0.0045], ["Cu", "2b", 0.5, 0, 0.5181], ["Cu", "4c", 0.2527, 0, 0.7557], ["Cu", "4d", 0, 0.2485, 0.7561], ["Cu", "4e", 0.5, 0.2417, 0.7611], ["Cu", "8f", 0.2545, 0.2492, 0.5112]], "relaxed_in": "r²SCAN", "starting_structure": "a calculated one from the Alexandria database"}, "values": {"plasma_frequency_eV": 6.48, "rms_fermi_velocity_1e5_m_per_s": 8.23, "resistivity_times_mean_free_path_1e-16_ohm_m2": 9.97, "lowest_plasma_frequency_eV": 6.19, "highest_plasma_frequency_eV": 6.88, "resistivity_times_mean_free_path_along_best_axis_1e-16_ohm_m2": 9.11, "resistivity_times_mean_free_path_along_worst_axis_1e-16_ohm_m2": 10.7}, "ground_state": {"method": "r²SCAN", "program": "dft", "energy_above_hull_meV_per_atom": 13, "magnetic_order": "none"}, "notes_on_the_results": {"notes": ["The plasma frequency is 6.88 eV along b, 6.34 along a and 6.19 along c, with a root mean square of 6.48. On their own k-mesh, these sums have 0.29 states per eV and atom at the Fermi level.", "The resistivity times λ is 9.11 × 10⁻¹⁶ Ω m² along b, 10.2 along a and 10.7 along c, with a harmonic mean of 9.97."]}, "run_times": {"this_property": ["r²SCAN single point with band energies, 17 runs (16 atoms, 256 k-points): from 29 s (bands at 80 k-points) to 2.3 min (bands at 320 k-points) on 16 vCPUs (Intel Xeon), summing to 24 min.", "BoltzTraP2, band interpolation and Boltzmann transport, 4 runs (16 atoms, 8 bands): from 8 s (80 irreducible k-points) to 15 s (1,196 irreducible k-points) on 4 vCPUs (AMD EPYC), summing to 49 s.", "BoltzTraP2, band interpolation and Boltzmann transport (16 atoms, 8 bands, 3,268 irreducible k-points): 41 s on 32 vCPUs (Intel Xeon).", "Together these used 6.8 vCPU-hours."]}}